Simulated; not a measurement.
{"formula": "PuSnO", "space_group": "P4/nmm", "property": "band gap", "method": {"name": "HSE06, without phonons or spin–orbit coupling", "program": "dft", "known_error": "In our tests HSE06 left no gap in two magnets that are measured to have one of about 1 eV or more."}, "notes": ["The calculation keeps the crystal's symmetry, so it could miss a gap that needs orbitals or charges to order, or atoms to pair.", "The remaining notes are on the crystal's structure and ground state.", "A partly filled 5f shell has several states in r²SCAN, and a calculation can end in one that is up to 0.1 eV per atom above the lowest, with another gap and another ranking of the magnetic orders. In our tests, r²SCAN's volumes for metals with moments on plutonium ran from 6% too small to 10% too large.", "The ground state's moments on plutonium are the spins alone, without the orbital moments that spin–orbit coupling brings. The real moments on plutonium, and their order, may be quite different, and in many such metals they vanish.", "DFT can miss strong correlation in the 5f bands of plutonium, so the real states at the Fermi level may be quite different.", "Without a U, r²SCAN can turn an insulating oxide or halide with moments into a metal.", "r²SCAN can give a metal moments that are too large, or that the real one lacks, and can choose the wrong order."], "caution": "The crystal's structure or ground state is in some doubt; see the notes after the results.", "structure": {"origin_choice": 2, "cell": {"a": 3.971, "c": 8.009}, "sites": [["Pu", "2c", 0.25, 0.25, 0.1489], ["Sn", "2c", 0.25, 0.25, 0.578], ["O", "2a", 0.75, 0.25, 0]], "relaxed_in": "r²SCAN", "starting_structure": "a calculated one from the Alexandria database"}, "values": {"band_gap_eV": 0.0}, "ground_state": {"method": "r²SCAN", "program": "dft", "energy_above_hull_meV_per_atom": 0, "band_gap_eV": 0.0, "band_gap_with_spin_orbit_eV": 0.0, "magnetic_order": "ferromagnetic", "kind_of_order_is_decided_in_this_method": false}, "notes_on_the_results": {"notes": ["Neither spin has a gap at the Fermi level in HSE06.", "The remaining notes are on the crystal's structure and ground state.", "The magnetic order is undecided, since an order that lay near or below parallel spins in rougher runs has no final run on this structure.", "A distortion to a lower symmetry strains the crystal by up to 0.3% and shifts atoms by up to 0.02 Å, which is averaged out in the structure that is given."]}, "run_times": {"this_property": ["HSE06 single point with band energies, 2 runs (6 atoms, 128 k-points, bands at 12 k-points, spin-polarised): 15 to 23 min each on 16 vCPUs.", "PBEsol+U single point, 3 runs (6 atoms, 18 k-points, spin-polarised): 5 to 32 s each on 4 vCPUs (AMD EPYC), summing to 43 s.", "PBEsol+U search for the lowest filling of the orbitals (6 atoms, 18 k-points, spin-polarised, light settings): 65 s on 4 vCPUs (AMD EPYC).", "Together these used 10 vCPU-hours."]}}